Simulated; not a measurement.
{"formula": "LaI2", "space_group": "I4/mmm", "property": "relaxed structure and formation energy", "method": {"name": "r²SCAN+rVV10", "program": "our DFT code", "known_error": "On layered crystals in our tests, it missed measured formation enthalpies by 0.08 eV per atom and volumes by 1.9% on average. Its competing phases and elements may have used any of our builds. Put on one zero, their energies agreed within 0.13 meV per atom in nine of ten, but about one magnetic run in fifty ended in another state."}, "notes": ["A learned potential took the relaxation's first steps, and DFT finished it. No distortion of lower symmetry was looked for, except any that an order of spins or orbitals brings, so the crystal may be unstable against one.", "The values with spin–orbit coupling rest on a further run, with no atom moved. All the others leave it out. In our tests on six compounds, our DFT code and VASP differed by 0.01 eV per atom on average in the coupling's effect on the formation energy.", "The hull is built from a list of measured and predicted phases of these elements, in the same method. Most of those were relaxed by a learned potential and then loosely by DFT, which in a few left the potential's cell as it was.", "The states at the Fermi level are averaged over about 0.1 eV.", "The formation energy is relative to double hcp La and solid I₂.", "A real form can lie above another if it is made at high pressure or temperature. DFT can also misrank two forms, as r²SCAN puts rutile above anatase, and hcp Co above bcc."], "values": {"formation_energy_eV_per_atom": -1.645, "energy_above_hull_meV_per_atom": 9, "cohesive_energy_eV_per_atom": 4.02, "band_gap_eV": 0.0, "states_at_fermi_level_per_eV_per_atom": 0.38, "unenhanced_sommerfeld_coefficient_mJ_per_K2_per_mol_of_atoms": 0.89, "density_g_per_cm3": 6.01, "volume_Å3_per_atom": 36.15, "magnetic_order": "none", "formation_energy_with_spin_orbit_eV_per_atom": -1.629, "band_gap_with_spin_orbit_eV": 0.0, "states_at_fermi_level_with_spin_orbit_per_eV_per_atom": 0.38, "dimensions_of_bonding": 2, "is_polar": false, "nearest_neighbours_Å": {"La–I": 3.37}, "neighbours": {"La": "8 I at 3.37 Å and 4 La at 3.93 Å [LaI₈ cube]", "I": "4 La at 3.37 Å"}, "lowest_mixture_of_other_formulas": [{"formula": "La2I5", "space_group": "P2_1/m", "share_of_atoms": 0.778, "formation_energy_eV_per_atom": -1.727, "structure_is_from": "the Materials Project"}, {"formula": "LaI", "space_group": "P6_3/mmc", "share_of_atoms": 0.222, "formation_energy_eV_per_atom": -1.293, "structure_is_from": "the Materials Project"}], "energy_above_that_mixture_meV_per_atom": -14}, "measured": ["Measured at an unlisted temperature: a = 3.922 Å and c = 13.970 Å (Journal of Physics C 20, 4115, 1987; COD 1529708). The relaxed volume is 0.9% larger. In the measured cell, the relaxed fractional coordinates put every atom within 0.01 Å of its measured place.", "Measured: band gap 0 eV (metallic, no gap).", "Measured: volume 35.81 Å³/atom (diffraction)."], "structure": {"cell": {"a": 3.934, "c": 14.016}, "sites": [["La", "2a", 0, 0, 0], ["I", "4e", 0, 0, 0.3648]], "relaxed_in": "r²SCAN+rVV10", "before_relaxation": {"source": "a measured one from the Crystallography Open Database", "space_group": "I4/mmm", "cell": {"a": 3.922, "c": 13.97}, "sites": [["La", "2a", 0, 0, 0], ["I", "4e", 0, 0, 0.365]]}}, "notes_on_the_results": {"notes": ["Through its 8 I, La shares faces with 4 La, and edges with 4 La.", "The strongest bonds, judged by their lengths, form layers, and the shortest contact between those is I–I at 4.25 Å.", "The crystal lies 9 meV per atom above another structure of this formula, one built by analogy with a form of LaBr₂, in space group P6_3/mmc. That structure has a formation energy of −1.654 eV per atom and 40.3 Å³ per atom, and is listed with 6 atoms in its primitive cell. On its own mesh of k-points, that structure's gap is 0.7 eV in r²SCAN+rVV10 (a full calculation may find another magnetic order, and a gap that differs by about 1 eV).", "The relaxed crystal is itself among the listed phases, one from the Materials Project, and the Materials Project or the COD lists a sample in its space group.", "No lower state came from starting with parallel or opposed spins. The first, coarse run had moments, which died in the relaxation."]}, "run_times": {"relaxation_and_ground_state": ["Our DFT code, r²SCAN+rVV10 single point, 9 runs: from 4 s (3 atoms, 243 k-points, light settings) to 12 s (6 atoms, 100 k-points, spin-polarised, light settings) on 4 vCPUs (AMD EPYC), summing to 71 s.", "Our DFT code, r²SCAN+rVV10 relaxation, 2 runs (3 atoms, 400 k-points, spin-polarised): 13 s (4 steps) and 20 s (5 steps) on 4 vCPUs (AMD EPYC).", "Our DFT code, r²SCAN+rVV10 relaxation (3 atoms, 1,944 k-points, 6 steps): 14 s on 16 vCPUs (AMD EPYC).", "Our DFT code, r²SCAN+rVV10 single point with band energies (3 atoms, 400 k-points, bands at 184 k-points): 13 s on 4 vCPUs (AMD EPYC).", "Our DFT code, r²SCAN+rVV10 single point with density of states (3 atoms, 1,600 k-points): 12 s on 4 vCPUs (AMD EPYC).", "Our DFT code, r²SCAN+rVV10+SOC single point with density of states (3 atoms, 1,600 k-points): 13 s on 16 vCPUs (AMD EPYC).", "Together these used 16 vCPU-minutes."]}}